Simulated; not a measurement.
{"formula": "Y2Sc5", "space_group": "C2/m", "property": "orbital make-up of the electronic states", "method": {"name": "r²SCAN, with Löwdin's projections of the states", "program": "our DFT code", "known_error": "In our tests on 61 crystals, our DFT code and VASP agreed within 0.05 eV on a centre and 1 point on a share nine times in ten, but another choice of orbitals often changes a share by 10 to 60% of itself, and typically moves a centre by 0.1 eV, or by 0.3 for an early metal's d and 0.7 for a metal's p."}, "notes": ["Our DFT code projects the states on free atoms' orbitals, made orthogonal by Löwdin's method, and our own script averages over energy, so counts and shares are approximate.", "A shell's centre is the mean energy of the middle 80% of its filled states, over all its element's atoms, and its marks are the means around their 10% and 90% points. Its count includes its share of the bonds, so a formally empty shell has one too.", "Energies are from the Fermi level, and states are counted down to −17 eV. A shell may have gaps between its marks, so its centre is a mean and needn't be a level. Weight in a distant band can pull a mark far out, and the centre too.", "Densities of states are of both spins, and are converged to about 5%, except beside narrow peaks and in dips. Those at the Fermi level are averaged over about 0.1 eV, so beside a steep edge they take in its tail.", "The rest of the states lies in shells that aren't named, such as most elements' outer s, or in no orbital, as between the atoms. Most metals' empty p shells aren't projected on, so their neighbours' counts and shares take in part of that weight.", "The d shells of Y and Sc are wide enough to take in part of the neighbours' states, so their weight in the filled states and at the Fermi level can be too high.", "The remaining notes are on the crystal's structure and ground state.", "r²SCAN can give a metal moments that are too large, or that the real one lacks, and can choose the wrong order."], "structure": {"cell": {"a": 10.675, "b": 4.89, "c": 7.494, "beta": 97.74}, "sites": [["Y", "4i", 0.4298, 0, 0.28], ["Sc", "2a", 0, 0, 0], ["Sc", "4i", 0.1478, 0, 0.4271], ["Sc", "4i", 0.2872, 0, 0.8541]], "relaxed_in": "r²SCAN", "starting_structure": "a calculated one from the Alexandria database"}, "values": {"filled_shells": {"Y 4d": {"electrons_per_atom": 2.3, "centre_eV": -0.98, "lower_mark_eV": -2.2, "upper_mark_eV": -0.2}, "Sc 3d": {"electrons_per_atom": 1.7, "centre_eV": -0.85, "lower_mark_eV": -1.9, "upper_mark_eV": -0.2}}, "states_at_the_fermi_level_per_eV_per_atom": 1.04, "mean_states_per_eV_per_atom_in_ranges_from_the_fermi_level": {"−1.5 to 0 eV": 1.22, "−0.3 to 0 eV": 1.37, "0 to 0.3 eV": 1.08, "0 to 1.5 eV": 1.63}, "shares_at_the_fermi_level_percent": {"Sc 3d": 57, "Y 4d": 25, "the rest": 18}, "states_at_the_fermi_level_per_eV_per_atom_of_its_element": {"Y 4d": 0.93, "Sc 3d": 0.83}}, "ground_state": {"method": "r²SCAN", "program": "our DFT code", "energy_above_hull_meV_per_atom": 94, "magnetic_order": "antiferromagnetic"}, "notes_on_the_results": {"notes": ["Within 1.5 eV of the Fermi level the density of states, per eV and atom and averaged over about 0.1 eV, is highest (2.15) at +0.95 eV. Within 1.5 eV of the Fermi level it is lowest (0.92) at +0.10 eV."]}, "run_times": {"this_property": ["Our DFT code, r²SCAN single point with density of states, 2 runs (14 atoms, 8×8×8 k-mesh, 15×15×15 k-mesh for the density of states, spin-polarised): 8.9 to 16 min each on 16 vCPUs (AMD EPYC)."]}}